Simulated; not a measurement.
{"formula": "MgB4", "space_group": "Pnma", "property": "relaxed structure and ground state", "method": {"name": "revPBE", "program": "dft", "in_general": "The crystal is relaxed with density functional theory in a plane-wave PAW code, using revPBE, a GGA functional, with spin. DFT starts from a learned potential's guess (PET-MAD or PET-OMat) where that lies near the starting structure, and from the starting structure too where the guess goes far. A few collinear magnetic orders are tried wherever a moment survives, and the relaxation keeps the starting symmetry unless such an order lowers it. All this is at 0 K, for perfectly ordered crystals, without zero-point energy, spin–orbit coupling, a Hubbard U or long-range dispersion forces."}, "structure": {"cell": {"a": 5.507, "b": 4.416, "c": 7.478}, "sites": [["Mg", "4c", 0.0477, 0.25, 0.1374], ["B", "4c", 0.0547, 0.25, 0.6466], ["B", "4c", 0.2234, 0.25, 0.8456], ["B", "8d", 0.1319, 0.0581, 0.4364]], "relaxed_in": "revPBE", "starting_structure": "a measured one from the Crystallography Open Database", "before_relaxation": {"space_group": "Pnma", "cell": {"a": 5.464, "b": 4.428, "c": 7.472}, "sites": [["Mg", "4c", 0.051, 0.25, 0.136], ["B", "4c", 0.059, 0.25, 0.646], ["B", "4c", 0.225, 0.25, 0.843], ["B", "8d", 0.13, 0.058, 0.434]]}}, "values": {"volume_Å3_per_atom": 9.09, "density_g_per_cm3": 2.47, "formation_energy_eV_per_atom": -0.137, "band_gap_eV": 0.35, "least_direct_gap_eV": 0.76, "magnetic_order": "none"}, "measured": ["Measured at an unlisted temperature: a = 5.464 Å, b = 4.428 Å and c = 7.472 Å (Comptes Rendus Hebdomadaires des Seances de l'Academie des Sciences, Serie C, Sciences Chimiques 275, 41, 1972; COD 1511477). The relaxed volume is 0.6% larger. In the measured cell, the relaxed fractional coordinates put every atom within 0.03 Å of its measured place."], "notes_on_the_results": {"notes": ["Relaxed MgB₄: space group Pnma, 20 atoms in the primitive cell, 9.09 Å³ per atom, 2.47 g/cm³", "Neighbours: Mg has 13 B at 2.39 to 2.98 Å and 2 Mg at 3.06 Å [2 more B at 3.11 Å]. B1 has 6 B at 1.75 to 1.84 Å and 2 Mg at 2.79 Å. B2 has 4 B (2 at 1.72, 1 at 1.75 and 1 at 1.83 Å) and 3 Mg (1 at 2.39 and 2 at 2.67 Å). B3 has 5 B at 1.70 to 1.84 Å and 3 Mg (1 at 2.44, 1 at 2.50 and 1 at 2.69 Å).", "Formation energy: −0.137 eV per atom, from hcp Mg (space group P6_3/mmc) and α-rhombohedral B (space group R-3m).", "Magnetism: no moments survive from a start with parallel spins.", "Band gap (revPBE): 0.35 eV, indirect, from Γ to a point near k = (0.28, 0, 0.44). The least direct gap is 0.76 eV, at a point near k = (0, 0, 0.17). Here k is in the reciprocal axes of the conventional cell."]}, "run_times": {"this_calculation": ["revPBE single point, 2 runs (20 atoms): 6 s (48 k-points, spin-polarised) and 8 s (224 k-points) on 4 vCPUs (AMD EPYC).", "revPBE relaxation (20 atoms, 96 k-points, 8 steps): 14 s on 4 vCPUs (AMD EPYC).", "revPBE single point with band energies (20 atoms, 120 k-points, bands at 138 k-points): 6 s on 16 vCPUs (AMD EPYC).", "revPBE single point with band energies, 3 runs (20 atoms, 120 k-points): from 5 s (bands at 20 k-points) to 6 s (bands at 33 k-points) on 4 vCPUs (AMD EPYC), summing to 17 s.", "Together these used 4.6 vCPU-minutes."]}}